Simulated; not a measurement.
{"formula": "YbP", "space_group": "Fm-3m", "property": "a calculation that gave no result", "of": "the elastic constants, and the bulk, shear and Young's moduli, in a hybrid", "method": {"name": "small strains in a hybrid, starting from the crystal as relaxed in HSEsol", "program": "dft", "in_general": "The crystal is strained slightly along each independent direction, in the hybrid that relaxed it and its own magnetic order. Each cell's atoms are relaxed on a coarse k-mesh, and r²SCAN's change of stress on a fine one corrects for that, except in a magnetic or correlated insulator, or where a strain nearly closes r²SCAN's gap. The moduli are Hill's means at 0 K. The DFT code relaxes the crystal and each strained cell's atoms, and gives the stresses. Our own scripts combine them and fit the constants."}, "notes": ["Its times may leave out other runs that it had begun."], "structure": {"cell": {"a": 5.57}, "sites": [["Yb", "4a", 0, 0, 0], ["P", "4b", 0.5, 0.5, 0.5]], "relaxed_in": "HSEsol", "starting_structure": "a calculated one from the Materials Project"}, "notes_on_the_results": {"notes": ["The electrons did not reach self-consistency."]}, "run_times": {"this_calculation": ["r²SCAN relaxation in a fixed cell for the elastic constants, 2 runs (4 atoms, 19×19×19 k-mesh, spin-polarised, 4 steps): 2.6 to 5.2 min each on 16 vCPUs.", "r²SCAN relaxation in a fixed cell for the elastic constants, with its SCF unconverged, 13 runs (4 atoms, 19×19×19 k-mesh, spin-polarised): 5.4 to 18 min each on 16 vCPUs, summing to 2.0 h.", "Together these used 34 vCPU-hours."]}}